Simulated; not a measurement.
{"formula": "Ba4Sr3Ca2", "space_group": "C2/m", "property": "magnetic ground state among collinear orders", "method": {"name": "r²SCAN", "program": "dft", "known_error": "On metals with no moment on V to Ni or in an f shell in our tests, it told rightly whether a magnet has a net moment or is an antiferromagnet in 4 of 7, gave moments to 7 of 18 that have no magnetic order, and made weak magnets' moments several times too large. Its competing phases and elements may have used any of our builds. Put on one zero, their energies agreed within 0.13 meV per atom in nine of ten, but about one magnetic run in fifty ended in another state."}, "notes": ["The moments are spins alone, and a site's is that within a sphere whose radius is about 0.4 of its atom's shortest bond.", "A label such as Ba2 counts that element's sites, in the structure's order.", "The polarisation is averaged over about 0.1 eV."], "caution": "Some of these results are doubtful; see the notes after them.", "structure": {"cell": {"a": 19.986, "b": 6.874, "c": 7.958, "beta": 110.36}, "sites": [["Ba", "4i", 0.218, 0, 0.0943], ["Ba", "4i", 0.3328, 0, 0.6571], ["Sr", "2a", 0, 0, 0], ["Sr", "4i", 0.4439, 0, 0.2272], ["Ca", "4i", 0.1037, 0, 0.5476]], "relaxed_in": "r²SCAN", "starting_structure": "a calculated one from the Alexandria database"}, "values": {"magnetic_order": "ferrimagnetic", "kind_of_order_is_decided_in_this_method": true, "net_moment_μB_per_formula_unit": 0.07, "magnetisation_T": 0.002, "site_moments_μB": {"Ba2": 0.04, "Sr1": -0.03, "Sr2": 0.07, "Ca": -0.05}, "spin_polarisation_at_fermi_level_percent": 15, "list_of_orders": [{"order": "weak moments", "energy_meV_per_magnetic_atom": 0}, {"order": "no moments", "energy_meV_per_magnetic_atom": 20}]}, "ground_state": {"method": "r²SCAN", "program": "dft", "energy_above_hull_meV_per_atom": 27}, "notes_on_the_results": {"notes": ["By their coarse meshes of k-points, the list's energies can be several meV off.", "Spins are parallel out to 3.95 Å, and opposed in all of the Ca–Sr2 pairs at 4.14 Å and in all of the Ba2–Ca pairs at 4.18 Å. DFT often gives a metal weak moments that the real one lacks, so this one's may not be real.", "This is the lowest state found from two collinear starts. The list's distances and energies, per magnetic atom, are from rougher runs with fewer k-points, on the structure relaxed from parallel spins. With the two compared states relaxed and with the full k-points, the best other state whose large spins aren't parallel, which has no moments, lies 20 meV per magnetic atom higher. The atoms that count as magnetic here are half of the Ba, all of the Sr and all of the Ca."]}}